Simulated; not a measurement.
{"film": "organosilicate glass (SiCOH) with CH₂ as a quarter of its bridges", "guest": "Fe", "method": "Plane-wave PAW DFT in our DFT code, at Γ, in fixed periodic cells with one added atom of the guest. Many starts were proposed by a learned potential, and r²SCAN found every structure here, with a cutoff of 330 eV, coarse grids and a held total spin. Energies are single points at those structures, with a free spin and the program's search for lower electronic states, in r²SCAN, r²SCAN+rVV10 and PBEsol at 570 eV, and in HSE06 and DD-PBE0 at 510 eV. (The cutoffs are smooth, and the program's warnings quote their upper ends, 10% higher.) Another method may prefer another site, spin or path than r²SCAN's. DD-PBE0 is PBE0 with 1/ε∞ of exact exchange, here 0.44. A full shell with a wide gap was tested for a magnetic state only in r²SCAN. There is no spin–orbit coupling, and no thermal or zero-point term. A cell's highest filled and lowest empty Kohn–Sham levels are given where they lie at the guest, shifted for its images, which can put them outside the gap.", "cells": "The film is modelled by 5 periodic cells, with no surface, which were chosen from 12 for a low energy and a wide gap. Each was built from chosen groups, with no dangling bond, by Wooten, Winer and Weaire's bond switching on our own rough springs, at a chosen 1.75 g/cm³, so its chemistry is assumed, and a deposited film has more defects. The learned potential PET-MAD-S 1.6 then relaxed each, with or without a brief anneal, and kept whichever of 50 or more local disturbances lowered it, and r²SCAN+rVV10 relaxed it to zero stress. This record uses 3 of them.", "check_against_measurements": "We found no measured energy of solution or charge level to check these against. Ten ions' bonds in silica, two silicate glasses and As₂Se₃ were a mean of 3.7% from those in X-ray absorption, and mostly too long, which missed our mark of 3%. The measured ions have compensating charges nearby, which these lack, and six are in a glass of another composition.", "known_errors": "Cells scatter by a median 0.14 eV, and in 10 trials another seed's first search moved the stablest energy by a mean of 0.15 eV (each about 6% of a typical one), and at worst by 0.65 eV. In cells four times as large, 9 energies at charge +1 moved by a mean of 0.02 eV (about 1%), 16 at +2 by 0.10 eV (2%), and 10 at higher charges by 0.25 eV (5%), and at worst by 0.53 eV. About a tenth of charged sites have a potential that is centred away from the guest, and can be further off. VASP's r²SCAN, at the same structures, differed from 21 energies of solution by a mean of 0.04 eV (1.5%). A search twice as hard found a site over 0.1 eV lower for 16 of 81 charges, and ended that much higher for 3. Real films have rarer and deeper sites, and other defects, than a few small cells do, and their density may differ.", "film_alone": {"atoms_in_a_cell": {"Si": 32, "C": 16, "O": 48, "H": 32}, "density_g_per_cm3": 1.85, "r²SCAN_permittivity_at_Γ_as_a_median_of_three_cells": {"static": 3.51, "optical": 2.25}, "gap_at_Γ_eV": {"r²SCAN": 5.6, "r²SCAN+rVV10": 5.43, "PBEsol": 5.04, "HSE06": 6.34, "DD-PBE0": 8.67}}, "definitions": "An energy of solution is that of moving one atom from its own crystal (ferromagnetic bcc Fe, relaxed in each semilocal method on a dense mesh), or from the vacuum, to the lowest site found in a cell. Any electrons go to or from the middle of that method's gap. A real contact sets another Fermi level, and each eV higher adds the charge × 1 eV, so a negative energy needn't mean that the metal dissolves. A charge is the whole cell's, and needn't be the guest's oxidation state. Its images are corrected by Kumagai and Oba's scheme. Charges from −1 to +3 were tried. A learned potential relaxed over 100 starts in a cell, in its voids and its bonds, and at each charge r²SCAN relaxed the lowest few and some others. The guest replaces no atom, so a slow reaction with the film could end lower. A charge has values only if r²SCAN leaves no loose electron, hole or spin in the film in at least half of the cells, though the film's own bonds may take up or give a pair of electrons. A level under 0 or over the gap lies in a band. Two of the film's atoms count as bonded up to 0.33 Å over their covalent radii's sum, unless both are Si, Ge, B or P and they share two or more N, O or C neighbours. A bond is listed as broken or made only if their distance also changes by over 0.5 Å, and a metal's contacts with metals, Si or Ge aren't listed.", "stablest_charge_at_mid-gap": {"r²SCAN": "0", "r²SCAN+rVV10": "0", "PBEsol": "0", "HSE06": "0", "DD-PBE0": "0"}, "its_mean_energy_of_solution_eV": {"from_its_crystal": {"r²SCAN": 3.08, "r²SCAN+rVV10": 3.08, "PBEsol": 3.98}, "from_the_free_atom": {"r²SCAN": -1.55, "r²SCAN+rVV10": -1.81, "PBEsol": -1.68, "HSE06": -1.01, "DD-PBE0": -0.91}}, "references'_moments_μB": {"the_free_atom": 4.0, "an_atom_of_its_crystal": {"r²SCAN": 2.6, "r²SCAN+rVV10": 2.6, "PBEsol": 2.1}}, "mean_charge_levels_over_the_valence_edge_eV": {"r²SCAN": {"+2/+1": 1.35, "+1/0": 2.54, "0/−1": 4.23}, "r²SCAN+rVV10": {"+2/+1": 1.36, "+1/0": 2.55, "0/−1": 4.2}, "PBEsol": {"+2/+1": 1.15, "+1/0": 2.4, "0/−1": 3.78}, "HSE06": {"+2/+1": 2.17, "+1/0": 3.09, "0/−1": 5.02}, "DD-PBE0": {"+2/+1": 3.87, "+1/0": 4.26, "0/−1": 6.82}}, "methods_agree_on": {"the_stablest_charge": true, "the_sign_from_its_crystal": true, "the_sign_from_the_free_atom": true}, "by_charge": {"−1": {"mean_from_its_crystal_eV": {"r²SCAN": 4.51, "r²SCAN+rVV10": 4.56, "PBEsol": 5.25}, "mean_from_the_free_atom_eV": {"r²SCAN": -0.12, "r²SCAN+rVV10": -0.32, "PBEsol": -0.41, "HSE06": 0.84, "DD-PBE0": 1.57}, "r²SCAN_lowest_sites": {"cell 1": {"from_its_crystal_eV": 4.51, "charge_correction_in_that_eV": 0.44, "film's_bonds_changed": {"broken": {"C–H": 1}}, "neighbours_Å": "H 1.62, C 2.01", "guest's_Bader_charge_e": 0.46, "cell's_moment_μB": 3.0, "guest's_Hirshfeld_moment_μB": 3.0, "highest_filled_level": {"over_the_film's_valence_edge_eV": 4.86, "share_on_the_guest": 0.92}, "atoms_within_3.6_Å_of_the_guest_xyz": "H -1.48 -0.59 0.29; C 1.75 0.99 0.12; H 2.23 0.30 0.83; Si 1.17 2.44 1.04; H 0.09 -2.54 -1.44; H 1.19 -0.76 2.66; H -2.36 -0.91 -1.84; O -0.13 3.17 0.39; H -0.04 -3.35 0.10; Si 2.96 1.28 -1.18; O 0.83 2.10 2.60; H -0.56 2.43 -2.43; C -0.36 -3.40 -0.94"}, "cell 2": {"from_its_crystal_eV": 4.53, "charge_correction_in_that_eV": 0.4, "film's_bonds_changed": {"broken": {"C–H": 1}, "made": {"Si–H": 1}}, "neighbours_Å": "H 1.70, C 2.00, O 2.43", "guest's_Bader_charge_e": 0.6, "cell's_moment_μB": 3.0, "guest's_Hirshfeld_moment_μB": 2.93, "highest_filled_level": {"over_the_film's_valence_edge_eV": 4.52, "share_on_the_guest": 0.88}, "atoms_within_3.6_Å_of_the_guest_xyz": "H -1.67 0.30 0.02; C 1.54 -1.26 -0.11; H -0.27 -0.11 2.33; O -0.63 2.34 0.12; H 2.34 -0.67 0.38; Si -2.24 1.87 -0.09; H -0.87 1.52 2.51; Si 2.04 -1.44 -1.85; C -0.44 0.69 3.07; H -2.38 -1.84 1.03; Si 1.52 -2.90 0.66; H -0.08 -1.62 -3.10; O -2.87 1.35 -1.52; H 1.98 2.91 -0.47; O 2.55 -0.02 -2.51"}, "cell 3": {"from_its_crystal_eV": 4.49, "charge_correction_in_that_eV": 0.44, "film's_bonds_changed": {"broken": {"C–H": 1}}, "neighbours_Å": "H 1.62, C 2.00", "guest's_Bader_charge_e": 0.47, "cell's_moment_μB": 3.0, "guest's_Hirshfeld_moment_μB": 3.0, "highest_filled_level": {"over_the_film's_valence_edge_eV": 4.88, "share_on_the_guest": 0.92}, "atoms_within_3.6_Å_of_the_guest_xyz": "H -0.07 0.54 1.53; C -0.15 -0.62 -1.90; H -1.06 -0.06 -2.17; H -1.63 2.11 -0.12; H 1.00 -1.41 2.24; H -1.56 -1.53 2.27; Si 1.20 -0.01 -2.93; Si -0.53 -2.38 -2.12; O 2.68 -0.06 -2.20"}}}, "0": {"mean_from_its_crystal_eV": {"r²SCAN": 3.08, "r²SCAN+rVV10": 3.08, "PBEsol": 3.98}, "mean_from_the_free_atom_eV": {"r²SCAN": -1.55, "r²SCAN+rVV10": -1.81, "PBEsol": -1.68, "HSE06": -1.01, "DD-PBE0": -0.91}, "r²SCAN_lowest_sites": {"cell 1": {"from_its_crystal_eV": 3.07, "film's_bonds_changed": {"broken": {"C–H": 1}}, "neighbours_Å": "H 1.62, C 2.01, O 2.06", "guest's_Bader_charge_e": 1.05, "cell's_moment_μB": 4.0, "guest's_Hirshfeld_moment_μB": 3.62, "highest_filled_level": {"over_the_film's_valence_edge_eV": 2.24, "share_on_the_guest": 0.88}, "lowest_empty_level": {"over_the_film's_valence_edge_eV": 4.09, "share_on_the_guest": 0.71}, "atoms_within_3.6_Å_of_the_guest_xyz": "H -0.23 -1.19 1.07; C -0.17 2.00 0.05; O 1.02 -0.50 -1.71; H 0.68 2.43 -0.51; H 1.58 -1.12 2.20; Si -1.77 2.28 -0.76; H -1.69 -2.49 0.68; O 3.10 -0.06 -0.19; Si -0.21 2.59 1.79; Si 2.64 -0.96 -1.46; O -2.91 1.52 0.14; O 0.52 1.56 2.86; Si 0.31 -0.86 -3.17; O -1.26 -0.63 -3.00; O -1.89 1.80 -2.31"}, "cell 2": {"from_its_crystal_eV": 3.12, "film's_bonds_changed": {"broken": {"C–H": 1}}, "neighbours_Å": "H 1.62, C 2.05, O 2.22, O 2.36", "guest's_Bader_charge_e": 1.09, "cell's_moment_μB": 4.0, "guest's_Hirshfeld_moment_μB": 3.65, "highest_filled_level": {"over_the_film's_valence_edge_eV": 2.58, "share_on_the_guest": 0.92}, "lowest_empty_level": {"over_the_film's_valence_edge_eV": 4.16, "share_on_the_guest": 0.74}, "atoms_within_3.6_Å_of_the_guest_xyz": "H -0.99 -0.48 1.19; C 1.42 -0.58 -1.35; O 0.72 2.04 0.51; O -0.74 1.62 -1.55; H 1.74 0.37 -1.80; Si -0.13 2.86 -0.65; O -1.01 -1.35 -2.50; Si 0.60 -1.59 -2.62; Si 2.84 -1.41 -0.64; H -0.50 -2.43 2.32; Si 2.12 2.28 1.41; O -3.11 -1.44 -0.80; O 2.48 0.97 2.31; O 2.00 -1.60 2.49"}, "cell 3": {"from_its_crystal_eV": 3.03, "film's_bonds_changed": {"broken": {"C–H": 1}}, "neighbours_Å": "H 1.63, C 2.00, O 2.07", "guest's_Bader_charge_e": 1.03, "cell's_moment_μB": 4.0, "guest's_Hirshfeld_moment_μB": 3.62, "highest_filled_level": {"over_the_film's_valence_edge_eV": 2.39, "share_on_the_guest": 0.89}, "lowest_empty_level": {"over_the_film's_valence_edge_eV": 4.21, "share_on_the_guest": 0.71}, "atoms_within_3.6_Å_of_the_guest_xyz": "H -1.46 0.35 0.64; C 0.33 -0.85 -1.78; O 1.61 0.50 1.21; H -0.70 -1.20 -1.99; H -0.44 2.32 1.13; O 1.71 -2.13 1.47; Si 2.34 -0.77 2.05; Si 0.77 0.25 -3.18; Si 1.95 2.12 1.59; C 0.37 3.04 1.32; Si 1.45 -2.29 -1.95; O -0.14 1.60 -3.21"}}}, "+1": {"mean_from_its_crystal_eV": {"r²SCAN": 3.33, "r²SCAN+rVV10": 3.24, "PBEsol": 4.1}, "mean_from_the_free_atom_eV": {"r²SCAN": -1.29, "r²SCAN+rVV10": -1.65, "PBEsol": -1.56, "HSE06": -0.93, "DD-PBE0": -0.84}, "r²SCAN_lowest_sites": {"cell 1": {"from_its_crystal_eV": 3.25, "charge_correction_in_that_eV": 0.46, "film's_bonds_changed": "none", "neighbours_Å": "O 1.96, O 1.97, O 2.50", "guest's_Bader_charge_e": 0.82, "cell's_moment_μB": 3.0, "guest's_Hirshfeld_moment_μB": 2.93, "highest_filled_level": {"over_the_film's_valence_edge_eV": 1.86, "share_on_the_guest": 0.82}, "lowest_empty_level": {"over_the_film's_valence_edge_eV": 3.7, "share_on_the_guest": 0.83}, "atoms_within_3.6_Å_of_the_guest_xyz": "O -0.77 -1.75 0.41; O 0.77 1.81 -0.13; O -0.06 1.22 2.18; Si 0.51 2.51 1.38; H 1.97 -2.14 0.31; Si -0.13 -3.04 -0.52; Si -2.08 -1.75 1.47; H -2.37 1.78 -1.21; O -1.68 -0.76 2.69; O -2.03 -0.75 -2.59; O -0.40 -2.68 -2.06; Si 1.91 2.58 -1.14; H -1.02 2.64 -1.90; C 1.64 -3.11 -0.06; Si -1.17 0.68 3.28; O -3.32 -1.20 0.61"}, "cell 2": {"from_its_crystal_eV": 3.43, "charge_correction_in_that_eV": 0.46, "film's_bonds_changed": "none", "neighbours_Å": "O 1.94, O 2.02, O 2.18", "guest's_Bader_charge_e": 0.83, "cell's_moment_μB": 3.0, "guest's_Hirshfeld_moment_μB": 2.9, "highest_filled_level": {"over_the_film's_valence_edge_eV": 1.87, "share_on_the_guest": 0.86}, "lowest_empty_level": {"over_the_film's_valence_edge_eV": 3.81, "share_on_the_guest": 0.86}, "atoms_within_3.6_Å_of_the_guest_xyz": "O -1.24 -1.49 0.08; O 1.63 1.18 -0.02; O -0.30 1.66 1.38; H 1.70 -2.05 0.21; Si 1.13 2.38 1.07; Si -0.53 -2.66 1.10; H -0.04 2.02 -2.19; H -2.04 1.90 -1.06; Si -2.91 -1.31 -0.14; C 1.27 -2.88 0.79; Si -1.49 1.73 2.55; Si 3.03 1.33 -0.93; O -1.91 0.22 2.93; O -3.46 -0.12 0.76; O -0.93 -2.21 2.62"}, "cell 3": {"from_its_crystal_eV": 3.33, "charge_correction_in_that_eV": 0.45, "film's_bonds_changed": "none", "neighbours_Å": "O 1.97, O 2.00", "guest's_Bader_charge_e": 0.84, "cell's_moment_μB": 3.0, "guest's_Hirshfeld_moment_μB": 2.95, "highest_filled_level": {"over_the_film's_valence_edge_eV": 1.81, "share_on_the_guest": 0.82}, "lowest_empty_level": {"over_the_film's_valence_edge_eV": 3.74, "share_on_the_guest": 0.79}, "atoms_within_3.6_Å_of_the_guest_xyz": "O 0.45 0.68 -1.80; O -0.15 -0.34 1.97; O 2.01 -1.48 1.31; O -1.97 1.50 -1.44; O -2.61 -0.43 1.31; Si -1.68 0.00 2.54; Si -0.70 1.76 -2.41; Si 1.28 -0.93 2.65; Si 1.94 0.16 -2.42; H 2.96 0.91 -0.31; C 3.07 0.04 -0.96; O -0.03 -2.81 -1.57; Si 3.06 -1.54 0.03; H 0.37 -3.39 1.07; H 0.75 3.25 -1.31"}}}, "+2": {"mean_from_its_crystal_eV": {"r²SCAN": 4.78, "r²SCAN+rVV10": 4.59, "PBEsol": 5.47}, "mean_from_the_free_atom_eV": {"r²SCAN": 0.15, "r²SCAN+rVV10": -0.29, "PBEsol": -0.19, "HSE06": 0.07, "DD-PBE0": -0.37}, "r²SCAN_lowest_sites": {"cell 1": {"from_its_crystal_eV": 4.7, "charge_correction_in_that_eV": 1.8, "film's_bonds_changed": "none", "neighbours_Å": "O 1.95, O 2.02, O 2.07, O 2.12", "guest's_Bader_charge_e": 1.46, "cell's_moment_μB": 4.0, "guest's_Hirshfeld_moment_μB": 3.62, "highest_filled_level": {"over_the_film's_valence_edge_eV": -1.17, "share_on_the_guest": 0.9}, "lowest_empty_level": {"over_the_film's_valence_edge_eV": 0.43, "share_on_the_guest": 0.87}, "atoms_within_3.6_Å_of_the_guest_xyz": "O 0.52 1.25 -1.40; O -0.30 0.64 1.90; O 0.76 -1.92 -0.01; O -1.61 -1.32 -0.42; Si -0.65 -2.68 -0.52; O 0.33 2.79 0.63; H 2.79 -0.03 0.74; Si -2.96 -0.56 0.22; O 0.44 -0.89 -2.87; Si -1.34 -0.42 2.70; O -2.93 0.87 -0.44; Si 1.12 2.76 -0.80; Si 0.99 0.61 -2.89; Si 0.14 2.28 2.16; Si 2.42 -2.12 -0.42; O -2.67 -0.45 1.80; C 3.22 -0.47 -0.17; O -0.56 -1.83 2.68"}, "cell 2": {"from_its_crystal_eV": 5.21, "charge_correction_in_that_eV": 1.77, "film's_bonds_changed": "none", "neighbours_Å": "O 2.04, O 2.05, O 2.11, O 2.13, O 2.32", "guest's_Bader_charge_e": 1.46, "cell's_moment_μB": 4.0, "guest's_Hirshfeld_moment_μB": 3.63, "highest_filled_level": {"over_the_film's_valence_edge_eV": -1.36, "share_on_the_guest": 0.9}, "lowest_empty_level": {"over_the_film's_valence_edge_eV": 0.09, "share_on_the_guest": 0.88}, "atoms_within_3.6_Å_of_the_guest_xyz": "O 0.62 1.95 0.04; O -1.88 -0.72 -0.40; O -0.81 -0.60 1.85; O 0.81 -0.79 -1.81; O 2.32 0.10 -0.03; Si -2.36 -0.59 1.19; Si 2.19 -1.25 -1.00; Si 2.29 1.76 -0.08; H 1.95 0.47 2.09; H -1.89 1.75 -1.58; O 1.76 -2.49 -0.06; Si -0.46 3.27 -0.23; Si 0.21 -0.84 3.24; C -2.04 2.56 -0.86; Si -0.06 -1.01 -3.24; O -3.05 0.85 1.27; O -0.70 -3.37 -0.31; C 1.55 0.40 3.10; Si -2.63 -1.55 -1.69; O -1.47 -1.63 -2.81"}, "cell 3": {"from_its_crystal_eV": 4.42, "charge_correction_in_that_eV": 1.72, "film's_bonds_changed": "none", "neighbours_Å": "O 2.00, O 2.06, H 2.14, O 2.16, O 2.21, O 2.58", "guest's_Bader_charge_e": 1.46, "cell's_moment_μB": 4.0, "guest's_Hirshfeld_moment_μB": 3.63, "highest_filled_level": {"over_the_film's_valence_edge_eV": -1.22, "share_on_the_guest": 0.91}, "lowest_empty_level": {"over_the_film's_valence_edge_eV": 0.49, "share_on_the_guest": 0.88}, "atoms_within_3.6_Å_of_the_guest_xyz": "O -0.31 0.76 -1.83; O 1.03 -0.40 1.74; H -1.19 1.37 1.13; O 1.12 -1.65 -0.81; O -1.28 -1.80 -0.18; O 1.53 1.96 -0.67; C -1.42 0.92 2.12; Si 0.01 -2.80 -0.46; Si 1.21 1.45 -2.21; Si -0.22 -0.27 2.89; Si 2.69 -1.19 -1.20; Si -1.87 0.92 -2.45; O 3.18 -0.50 0.20; Si 2.72 -0.61 1.75; O -2.74 1.54 -1.24; C 2.42 0.08 -2.53; O -3.41 -0.65 0.71; H -1.93 -1.55 -2.54; O -0.91 -1.70 3.02; H -1.42 1.82 2.75; Si -2.88 -2.13 0.31"}}}}, "charges_with_no_value": {"+3": "In r²SCAN a hole lies in the film, or in a new bond between its anions, in most or all of the cells."}, "run_times": ["the guest's starting places, by geometry alone, 3 runs: 9 to 11 s each on 4 vCPUs (AMD EPYC 9755).", "relaxations with a learned potential, and not DFT, 30 runs (129 atoms): 4 to 31 s each on one shared H100.", "relaxations at each charge, in r²SCAN at the searches' cutoff, in our DFT code, 3 runs (129 atoms): 398 to 508 s each on one H100.", "single points in r²SCAN, then r²SCAN+rVV10, then PBEsol, with the search for lower states, in our DFT code, 15 runs (128 to 129 atoms): 62 to 496 s each on 8 vCPUs (AMD EPYC, AMD EPYC 9755).", "single points in HSE06, then DD-PBE0, with the search for lower states, in our DFT code, 3 runs (128 atoms): 14 to 16 s each on one H200.", "single points in HSE06, then DD-PBE0, with the search for lower states, in our DFT code, 12 runs (129 atoms): 40 to 67 s each on one H100.", "relaxations of the film with the guest taken out, in r²SCAN at the searches' cutoff, in our DFT code, 3 runs (128 atoms): 337 to 343 s each on 4 vCPUs (AMD EPYC 9755).", "relaxations at each charge, in r²SCAN at the searches' cutoff, in our DFT code (129 atoms): 2,015 s on 4 vCPUs (AMD EPYC 9755).", "the free atom in r²SCAN, in our DFT code (1 atoms): 56 s on 8 vCPUs (AMD EPYC).", "the free atom in r²SCAN+rVV10, in our DFT code (1 atoms): 90 s on 8 vCPUs (AMD EPYC).", "the free atom in PBEsol, in our DFT code (1 atoms): 75 s on 8 vCPUs (AMD EPYC).", "the free atom in HSE06, in our DFT code (1 atoms): 60 s on 8 vCPUs (AMD EPYC).", "the free atom in DD-PBE0, in our DFT code (1 atoms): 331 s on 8 vCPUs (AMD EPYC 9755).", "the guest's own crystal, relaxed in r²SCAN, in our DFT code (1 atoms): 8 s on 8 vCPUs (AMD EPYC).", "the guest's own crystal, relaxed in r²SCAN+rVV10, in our DFT code (1 atoms): 10 s on 8 vCPUs (AMD EPYC).", "the guest's own crystal, relaxed in PBEsol, in our DFT code (1 atoms): 7 s on 8 vCPUs (AMD EPYC)."]}